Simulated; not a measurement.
{"formula": "HfTaNi6", "space_group": "P-6m2", "property": "plasma frequency and Fermi velocity", "method": {"name": "r²SCAN", "program": "The DFT code and BoltzTraP2 26.3.1", "known_error": "In our tests on 28 metals, its plasma frequencies missed the measured ones by 13% in the median and were mostly too high, most of all in the magnets Fe and FeSn, at 1.7 and 2.6 times the measured."}, "notes": ["BoltzTraP2 interpolated the bands from 444 irreducible k-points. The sums over the Fermi surface are at 300 K, without spin–orbit coupling. The plasma frequency is Drude's, unscreened. All electrons are taken to have one mean free path λ, which isn't calculated. Correlations that make electrons heavier are left out."], "values": {"plasma_frequency_eV": 3.15, "rms_fermi_velocity_1e5_m_per_s": 3.47, "resistivity_times_mean_free_path_1e-16_ohm_m2": 19.0, "lowest_plasma_frequency_eV": 2.58, "highest_plasma_frequency_eV": 4.05, "resistivity_times_mean_free_path_along_best_axis_1e-16_ohm_m2": 9.87, "resistivity_times_mean_free_path_along_worst_axis_1e-16_ohm_m2": 35.3}, "structure": {"cell": {"a": 5.156, "c": 4.26}, "sites": [["Hf", "1a", 0, 0, 0], ["Ta", "1d", "1/3", "2/3", 0.5], ["Ni", "3j", 0.5047, 0.4953, 0], ["Ni", "3k", 0.8246, 0.1754, 0.5]], "relaxed_in": "r²SCAN", "starting_structure": "a calculated one, made by putting other elements into a structure from the Materials Project or the Crystallography Open Database and relaxing it with the learned potential PET-OMat"}, "ground_state": {"method": "r²SCAN", "program": "dft", "energy_above_hull_meV_per_atom": 14, "magnetic_order": "none"}, "notes_on_the_results": {"notes": ["The plasma frequency is 2.58 eV in the ab plane and 4.05 along c, with a root mean square of 3.15. On their own k-mesh, these sums have 0.38 states per eV and atom at the Fermi level.", "The resistivity times λ is 35.3 × 10⁻¹⁶ Ω m² in the ab plane and 9.87 along c, with a harmonic mean of 19.0."]}, "run_times": {"this_property": ["r²SCAN single point with band energies, 2 runs (8 atoms, 576 k-points): 17 s (bands at 72 k-points) and 21 s (bands at 189 k-points) on 4 vCPUs (AMD EPYC).", "r²SCAN single point with band energies, 3 runs (8 atoms, 576 k-points): from 16 s (bands at 320 k-points) to 19 s (bands at 444 k-points) on 16 vCPUs (AMD EPYC), summing to 52 s.", "BoltzTraP2, band interpolation and Boltzmann transport, 3 runs (8 atoms, 5 bands): from 4 s (72 irreducible k-points) to 5 s (444 irreducible k-points) on 4 vCPUs (AMD EPYC), summing to 13 s.", "Together these used 17 vCPU-minutes."]}}